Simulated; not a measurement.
{"formula": "CaSn3(P2O7)2", "space_group": "P2_1/c", "property": "band gap", "method": {"name": "HSE06, without phonons or spin–orbit coupling, but for the values that name the coupling", "program": "dft", "known_error": "In our tests on 31 oxides and halides of Zn, Cd, Ga, In, Ge, Sn or Sb, HSE06's gap was nearly always narrower than the measured one, by 0.55 eV on average."}, "notes": ["The change that spin–orbit coupling makes to the gap is from HSE06 made self-consistent with it.", "Coordinates of k are in the reciprocal axes of the conventional cell."], "values": {"band_gap_eV": 3.09, "gap_type": "direct", "valence_top_at": "zone-boundary point k = (0.5, 0, 0)", "conduction_bottom_at": "zone-boundary point k = (0.5, 0, 0)", "least_direct_gap_eV": 3.09, "band_gap_with_spin_orbit_eV": 3.06, "least_direct_gap_with_spin_orbit_eV": 3.06}, "structure": {"cell": {"a": 8.81, "b": 7.165, "c": 10.234, "beta": 104.92}, "sites": [["Ca", "2a", 0, 0, 0], ["Sn", "2b", 0.5, 0, 0], ["Sn", "4e", 0.2909, 0.1288, 0.4654], ["P", "4e", 0.067, 0.0597, 0.6842], ["P", "4e", 0.3071, 0.7214, 0.1795], ["O", "4e", 0.1179, 0.0935, 0.8345], ["O", "4e", 0.1107, 0.5503, 0.8675], ["O", "4e", 0.1348, 0.2023, 0.6014], ["O", "4e", 0.1285, 0.6424, 0.156], ["O", "4e", 0.2782, 0.5914, 0.6072], ["O", "4e", 0.3878, 0.5806, 0.1062], ["O", "4e", 0.3869, 0.7273, 0.3281]], "relaxed_in": "r²SCAN", "starting_structure": "a calculated one from the Alexandria database"}, "ground_state": {"method": "r²SCAN", "program": "dft", "energy_above_hull_meV_per_atom": 67, "band_gap_eV": 2.48, "band_gap_with_spin_orbit_eV": 2.45, "magnetic_order": "none"}, "notes_on_the_results": {"notes": ["The valence bands are as high at the zone-boundary point k = (0, 0.5, 0.5), to within 0.01 eV."]}, "run_times": {"this_property": ["HSE06 single point with band energies (44 atoms, 18 k-points, bands at 7 k-points): 2.1 min on 32 vCPUs (Intel Xeon).", "HSE06 single point with band energies (44 atoms, 8 k-points, bands at 2 k-points): 55 s on 16 vCPUs (Intel Xeon).", "HSE06+SOC single point with band energies (44 atoms, 8 k-points, bands at 2 k-points): 5.5 min on 32 vCPUs (Intel Xeon).", "Together these used 4.3 vCPU-hours."]}}